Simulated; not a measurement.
{"formula": "W7Mo", "space_group": "Im-3m", "property": "core-level binding energy in X-ray photoemission", "of": {"line": "Mo 3d5/2"}, "method": {"name": "HSE06 without the valence electrons' spin–orbit coupling, with a core electron lifted to the Fermi level on one atom in a supercell of 32 atoms, and the valence electrons relaxed (ΔSCF)", "program": "dft", "known_error": "In our tests without moments, this calculation in HSE06 put 15 measured lines of elements past Ti too low by 0.4 to 2.8 eV, so only differences between one element's crystals should be set against measurements."}, "notes": ["The energies are the calculation's own, with no measured line to set their scale. In the supercell, the DFT code's search for a lower state of the electrons was off. Satellites, vibrations and surfaces are left out."], "values": {"binding_energy_from_the_fermi_level_eV": 226.97, "counted_from": "the Fermi level"}, "structure": {"cell": {"a": 6.336}, "sites": [["W", "6b", 0, 0.5, 0.5], ["W", "8c", 0.25, 0.25, 0.25], ["Mo", "2a", 0, 0, 0]], "relaxed_in": "r²SCAN", "starting_structure": "an ordered model of a disordered alloy, made by putting other elements into a structure from the Materials Project or the Crystallography Open Database and relaxing it with the learned potential PET-OMat"}, "ground_state": {"method": "r²SCAN", "program": "dft", "energy_above_hull_meV_per_atom": 8, "magnetic_order": "none"}, "notes_on_the_results": {"notes": ["The same calculation in plain r²SCAN gives 228.44 eV. Part of that difference is the core's own, and alike in all of the element's crystals.", "The energies include −0.07 eV, by which a finer search of the k-points moves their zero in the ground state's own functional.", "The remaining notes are on the crystal's structure and ground state.", "The crystal lies 8 meV per atom above another structure of this formula, one from Alexandria in space group R-3m."]}, "run_times": {"this_property": ["HSE06 single point (8 atoms, 256 k-points): 48 s on 16 vCPUs (AMD EPYC).", "HSE06 ΔSCF core-level binding energy from a ground state and a spin-polarised core-hole run (32 atoms, 4×4×4 k-mesh): 56 min on 16 vCPUs (AMD EPYC).", "r²SCAN single point (8 atoms, 256 k-points): 7 s on 4 vCPUs (AMD EPYC).", "r²SCAN ΔSCF core-level binding energy from a ground state and a spin-polarised core-hole run (32 atoms, 4×4×4 k-mesh): 28 s on 16 vCPUs (AMD EPYC).", "Together these used 15 vCPU-hours."]}}